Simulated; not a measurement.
{"series": "NBN* → BN* + N*, on the clean faces of conductors", "what_changes": "the face", "about": "These values are gathered from the members' own records, and the series may have further members that aren't given here. A pair of members is compared in the methods that have both. The methods disagree on it if two put it in opposite orders, each by more than any stated margin, and it's otherwise too close to tell if one is within that margin. Signs are counted likewise. A percentage is null where the mean size is within the margin. Agreement between methods doesn't show that they're right.", "quantities": [{"quantity": "the reaction's energy, in eV", "methods_and_checks": ["Plane-wave PAW DFT. rev-vdW-DF2 made the structures and vibrations, from starts that learned potentials proposed, and r²SCAN+rVV10, optB88-vdW and RPBE are single points on those structures. optB88-vdW is close kin to rev-vdW-DF2, so their agreement shows little, and RPBE has no dispersion, so it binds large fragments too weakly. A star marks what is adsorbed. Each fragment is alone in its cell on a clean face, where a film that grows is crowded and rough. Energies are electronic, with no zero-point energy unless they say so. Against 9 binding energies of H, O and small molecules on Ru, Rh and Ir, derived from measurements, the mean absolute error was 0.33 eV (29% of the mean size) in rev-vdW-DF2, 0.49 (43%) in r²SCAN+rVV10, 0.33 (29%) in optB88-vdW and 0.29 (25%) in RPBE. In rev-vdW-DF2, all of them were too strong. RPBE's error is mostly that of NH₃ and two alkanes, which it binds too weakly or not at all. In rev-vdW-DF2, 7 differences between them of over 0.2 eV (0.61 on average) were 25% off, and 100% had the right sign. So rev-vdW-DF2 missed our pass mark (0.2 eV and 25%, with differences under 50% off and 85% right in sign). Trends between faces are barely tested. No measured case had a halogen, a precursor or a large ligand, or was on Mo or a compound. No measured case had B, Si, P, a bare cluster or a C–C scission, and the error in an energy of formation grows with each atom."], "members": [{"member": "Ir(111)", "rev-vdW-DF2": -0.5, "r²SCAN+rVV10": -0.64, "optB88-vdW": -0.38, "RPBE": -0.39}, {"member": "Ir(211)", "rev-vdW-DF2": -1.02, "r²SCAN+rVV10": -1.12, "optB88-vdW": -1.03, "RPBE": -1.18}, {"member": "Mo(110)", "rev-vdW-DF2": -0.2, "r²SCAN+rVV10": -0.27, "optB88-vdW": -0.24, "RPBE": -0.28}, {"member": "Mo(321)", "rev-vdW-DF2": -0.12, "r²SCAN+rVV10": -0.2, "optB88-vdW": -0.06, "RPBE": -0.1}, {"member": "Rh(111)", "rev-vdW-DF2": -0.3, "r²SCAN+rVV10": -0.4, "optB88-vdW": -0.24, "RPBE": -0.28}, {"member": "Rh(211)", "rev-vdW-DF2": -0.55, "r²SCAN+rVV10": -0.63, "optB88-vdW": -0.52, "RPBE": -0.61}, {"member": "Ru(0001)", "rev-vdW-DF2": -0.39, "r²SCAN+rVV10": -0.48, "optB88-vdW": -0.39, "RPBE": -0.42}, {"member": "Ru(10-15)", "rev-vdW-DF2": -0.64, "r²SCAN+rVV10": -0.72, "optB88-vdW": -0.61, "RPBE": -0.67}], "agreement": {"margin": 0.05, "all methods but RPBE": {"on_each_member's_sign": {"agree": 8, "disagree": 0}, "on_each_pair's_order": {"agree": 25, "disagree": 0, "too_close_to_tell": 3}}, "all methods": {"on_each_member's_sign": {"agree": 8, "disagree": 0}, "on_each_pair's_order": {"agree": 25, "disagree": 0, "too_close_to_tell": 3}}, "r²SCAN+rVV10 against rev-vdW-DF2": {"on_each_member's_sign": {"agree": 8, "disagree": 0}, "on_each_pair's_order": {"agree": 27, "disagree": 0, "too_close_to_tell": 1}, "mean_difference": -0.0925, "mean_absolute_difference_as_percent_of_the_mean_size": 19.9, "mean_absolute_difference_in_changes_between_members_as_percent_of_their_mean_size": 7.1}, "optB88-vdW against rev-vdW-DF2": {"on_each_member's_sign": {"agree": 8, "disagree": 0}, "on_each_pair's_order": {"agree": 25, "disagree": 0, "too_close_to_tell": 3}, "mean_difference": 0.0313, "mean_absolute_difference_as_percent_of_the_mean_size": 9.4, "mean_absolute_difference_in_changes_between_members_as_percent_of_their_mean_size": 17.6}, "RPBE against rev-vdW-DF2": {"on_each_member's_sign": {"agree": 8, "disagree": 0}, "on_each_pair's_order": {"agree": 25, "disagree": 0, "too_close_to_tell": 3}, "mean_difference": -0.0262, "mean_absolute_difference_as_percent_of_the_mean_size": 13.7, "mean_absolute_difference_in_changes_between_members_as_percent_of_their_mean_size": 28.1}}}, {"quantity": "the barrier, as the rise from the reactants to the highest of them, the top and the products, in eV", "methods_and_checks": ["Plane-wave PAW DFT. rev-vdW-DF2 made the structures and vibrations, from starts that learned potentials proposed, and r²SCAN+rVV10, optB88-vdW and RPBE are single points on those structures. optB88-vdW is close kin to rev-vdW-DF2, so their agreement shows little, and RPBE has no dispersion, so it binds large fragments too weakly. A star marks what is adsorbed. Each fragment is alone in its cell on a clean face, where a film that grows is crowded and rough. Energies are electronic, with no zero-point energy unless they say so. Against 15 barriers of small molecules on Ru, Rh, Ir and NiAl, derived from measurements (three are those of functionals that match molecular beams, one of them RPBE), the mean absolute error was 0.41 eV (46% of the mean size) in rev-vdW-DF2, 0.50 (55%) in r²SCAN+rVV10, 0.35 (39%) in optB88-vdW and 0.16 (18%) in RPBE. On average rev-vdW-DF2 put the 7 from the gas 0.56 eV (77%) too low, the 5 splittings on the surface 0.29 eV (31%) too low and the 3 recombinations 0.28 eV (22%) too high. In rev-vdW-DF2, 29 differences between them of over 0.2 eV (0.87 on average) were 58% off, and 86% had the right sign. So rev-vdW-DF2 missed our pass mark (0.2 eV and 25%, with differences under 50% off and 85% right in sign). RPBE met it. Trends between faces are barely tested. No measured case had a halogen, a precursor or a large ligand, or was on Mo or a silicide. No measured case had B, Si, P, a bare cluster or a C–C scission, and the error in an energy of formation grows with each atom."], "members": [{"member": "Ir(111)", "rev-vdW-DF2": 0.92, "r²SCAN+rVV10": 0.95, "optB88-vdW": 0.98, "RPBE": 0.97}, {"member": "Ir(211)", "rev-vdW-DF2": 0.57, "r²SCAN+rVV10": 0.54, "optB88-vdW": 0.59, "RPBE": 0.52}, {"member": "Mo(110)", "rev-vdW-DF2": 1.0, "r²SCAN+rVV10": 1.04, "optB88-vdW": 0.98, "RPBE": 0.96}, {"member": "Mo(321)", "rev-vdW-DF2": 0.92, "r²SCAN+rVV10": 0.96, "optB88-vdW": 0.98, "RPBE": 0.93}, {"member": "Rh(111)", "rev-vdW-DF2": 1.07, "r²SCAN+rVV10": 1.11, "optB88-vdW": 1.07, "RPBE": 0.98}, {"member": "Rh(211)", "rev-vdW-DF2": 0.62, "r²SCAN+rVV10": 0.58, "optB88-vdW": 0.66, "RPBE": 0.57}, {"member": "Ru(0001)", "rev-vdW-DF2": 1.22, "r²SCAN+rVV10": 1.26, "optB88-vdW": 1.19, "RPBE": 1.2}, {"member": "Ru(10-15)", "rev-vdW-DF2": 1.13, "r²SCAN+rVV10": 1.17, "optB88-vdW": 1.18, "RPBE": 1.06}], "agreement": {"margin": 0.05, "all methods but RPBE": {"on_each_member's_sign": {"agree": 8, "disagree": 0}, "on_each_pair's_order": {"agree": 23, "disagree": 0, "too_close_to_tell": 5}}, "all methods": {"on_each_member's_sign": {"agree": 8, "disagree": 0}, "on_each_pair's_order": {"agree": 20, "disagree": 0, "too_close_to_tell": 8}}, "r²SCAN+rVV10 against rev-vdW-DF2": {"on_each_member's_sign": {"agree": 8, "disagree": 0}, "on_each_pair's_order": {"agree": 26, "disagree": 0, "too_close_to_tell": 2}, "mean_difference": 0.02, "mean_absolute_difference_as_percent_of_the_mean_size": 4.0, "mean_absolute_difference_in_changes_between_members_as_percent_of_their_mean_size": 12.3}, "optB88-vdW against rev-vdW-DF2": {"on_each_member's_sign": {"agree": 8, "disagree": 0}, "on_each_pair's_order": {"agree": 23, "disagree": 0, "too_close_to_tell": 5}, "mean_difference": 0.0225, "mean_absolute_difference_as_percent_of_the_mean_size": 3.8, "mean_absolute_difference_in_changes_between_members_as_percent_of_their_mean_size": 15.7}, "RPBE against rev-vdW-DF2": {"on_each_member's_sign": {"agree": 8, "disagree": 0}, "on_each_pair's_order": {"agree": 21, "disagree": 0, "too_close_to_tell": 7}, "mean_difference": -0.0325, "mean_absolute_difference_as_percent_of_the_mean_size": 5.1, "mean_absolute_difference_in_changes_between_members_as_percent_of_their_mean_size": 19.4}}}]}